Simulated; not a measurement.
{"step": "Si• + H₂S → Si–SH + H", "site": "a dangling bond on Si, backed by two Si and one O", "place": "0.6 Å into the Si from interface 1, the upper (001) face of Si under Al₂O₃", "stack": "Al₂O₃ on Si(001)", "series": ["a molecule that passivates one dangling bond and frees an H atom (at H114, a dangling bond on Si, backed by two Si and one O) in a stack of Al₂O₃ on Si(001), by the molecule"], "model": "The clean cell has 255 atoms and is 10.9 × 10.9 Å in the plane. It repeats 17 Å of Si and 15 Å of amorphous Al₂O₃, with no vacuum. The cell is a periodic stack of 17 Å of Si(001), at its own r²SCAN lattice in the plane, and 15 Å of amorphous Al₂O₃, of about 3.2 g/cm³. The channel's two faces have 24 Si–O and 4 Si–H bonds, and 2 Si–Si between their own atoms. The film has just enough oxygen to close every shell. The learned potentials NEP89 and PET-MAD melted the film and cooled it over about 110 ps, with restraints that kept the faces' chosen bonds, the layers and a small dipole, and kept it from crystallising. It was chosen from several such quenches for a clean gap and a weak field in the channel, in r²SCAN. r²SCAN made and undid 12 defects in it, to let it settle, and relaxed its atoms and its period. A real interface has many local structures, and this is only one model. The disorder of so small a cell leaves a built-in field of about 0.7 V/nm in the film, in HSE06, which shifts its levels with depth.", "method": "Plane-wave PAW DFT in our DFT code, with waves that fade out about a cutoff of 510 eV and end at 561, the one k-point (¼, ¼, ¼) and 0.01 eV of Gaussian smearing. A model of springs sketched routes for this step, with its possible partners and the sides from which they meet. A learned potential followed those, and proposed 4 routes. The meta-GGA r²SCAN took a single point at each one's top, and relaxed the ends of each, with all atoms free in a fixed lattice. It ran a climbing-image nudged elastic band of five inner images on 2 of them, and the one with about the lowest top is given, with a preference for the named bonds and for low ends. That path's top came before one of its bonds broke, so it was run again for the part in which that breaks, which is the part given. The screened hybrid HSE06 then relaxed that route's ends and band again. The values in the double range-separated hybrid HISS and the long-range corrected hybrid LC-ωPBE are single points on HSE06's structures. The values in r²SCAN+rVV10 and the GGA RPBE are single points on r²SCAN's structures. The periodic images of each stage's fitted dipole are removed by this study's own model of layered dielectrics. Every functional's start, top and end were solved with a search for lower electronic states. This is one step at one site of one model, and another mechanism can be lower. The energies have no vibrations, tunnelling or temperature.", "known_errors": "Against 10 measured activation energies of H₂'s reaction with dangling bonds and of the H's loss, with zero-point terms, HSE06 was 0.35 eV off on average (16% of their size). That missed our marks, but beat predicting no change between like cases. The others' mean misses were: HISS 0.36 eV (17%), r²SCAN 0.39 eV (18%). At the Si and Ge of a channel, its barriers counted from H₂ in the gas were on average 0.33 eV too low (21%), and its energies to free an H atom 0.48 eV too high (18%). Some of the measured barriers count from H₂ dissolved in the oxide, which could move that first error by 0.1 eV (6%) either way. Those are all in Si, SiGe, SiC or SiO₂, and no other material's, passivant's or step's energy was checked. In 162 cases drawn at random, a wider search from another seed found a top over 0.1 eV lower in r²SCAN for 11, by up to 1.05 eV (65% of its barrier). In 124 cases, VASP's r²SCAN barrier on the same structures differed by 0.01 eV on average (0.9%). A site alone was relaxed once from the clean stack's structure, with no search for lower forms. ", "notes": ["In HSE06 and r²SCAN the step between the relaxed ends differs from its name, as Si103–S256 is bonded at both ends.", "In HSE06 and r²SCAN the H that is given off ends bonded to Si90, and not as a free atom.", "This is only the part of a route in which S256–H258 breaks, and its start is a well on that route. ", "In HSE06, HISS, LC-ωPBE, r²SCAN, r²SCAN+rVV10 and RPBE the start has an electron in the stack's own bands, or on atoms further from the site. Its energy then may depend on this thin cell, so no barrier or reaction energy uses it."], "conventions": "The reaction energy is the end's less the start's. Each is this route's own local minimum, with the reactants or the products side by side, and their lowest form can lie well under it. Atoms keep their numbers in the clean stack, but for added ones and the site's own H, which follow those, and z runs across the layers. Each near atom is given in one periodic image, so a bond may cross the cell's edge. An IAO charge is an atom's charge in our DFT code's intrinsic atomic orbitals.", "bonds_in_HSE06": {"broken": ["S256–H258"], "formed": ["Si90–H258"]}, "paths": {"HSE06": {"distance_along_it_angstrom": [0.0, 0.38, 0.89, 1.27, 1.74, 2.24, 2.66], "uncorrected_energy_eV": [0.0, 0.03, 0.2, 0.46, 0.3, 0.22], "lengths_angstrom": {"Si90–H258": [3.19, 2.98, 2.53, 2.08, 1.62, 1.57, 1.57], "Si103–S256": [2.29, 2.28, 2.3, 2.21, 2.16, 2.15, 2.15], "S256–H258": [1.35, 1.35, 1.37, 1.64, 2.16, 2.39, 2.45]}}, "r²SCAN": {"distance_along_it_angstrom": [0.0, 0.34, 0.79, 1.25, 1.69, 2.1, 2.55], "uncorrected_energy_eV": [0.0, 0.02, 0.16, 0.4, 0.22, 0.17, 0.15], "lengths_angstrom": {"Si90–H258": [3.18, 3.01, 2.62, 2.08, 1.63, 1.58, 1.57], "S256–H258": [1.35, 1.36, 1.37, 1.64, 2.14, 2.37, 2.46]}}}, "hydrogen's_vibrations_in_r²SCAN": {"moving_atoms_with_all_others_held": ["H258"], "harmonic_modes_per_cm": {"start": [597, 848, 2514], "top": ["754i", 643, 827], "end": [491, 573, 1620]}, "zero_point_energy_to_add_eV": {"barrier": {"H": -0.154, "D": -0.109}, "reverse_barrier": {"H": -0.075, "D": -0.053}, "reaction_energy": {"H": -0.079, "D": -0.056}}}, "electrons_in_HSE06": {"gap of Si, eV": 1.13, "start": {"iao_charges": {"S256": 0.22, "H257": 0.09, "H258": 0.13, "Si103": 0.71}, "hirshfeld_spins": {"Si103": 0.04, "Si97": 0.04, "Si98": 0.03, "Si82": 0.03}}, "top": {"iao_charges": {"S256": 0.05, "H257": 0.08, "H258": -0.04, "Si103": 0.73}, "hirshfeld_spins": {"S256": 0.19, "H258": 0.14, "Si90": 0.09, "Si82": 0.06}, "localised orbitals over the valence edge of Si": [{"eV": 0.87, "spin": "up", "filling": 1.0, "largest_shares": {"H258": 0.17, "S256": 0.15, "Si82": 0.07, "Si90": 0.05}}]}, "end": {"iao_charges": {"S256": -0.16, "H257": 0.07, "H258": -0.07, "Si103": 0.74}, "hirshfeld_spins": {"Si82": 0.21, "Si98": 0.12, "H258": 0.12, "Si90": 0.11}, "localised orbitals over the valence edge of Si": [{"eV": 0.07, "spin": "up", "filling": 1.0, "largest_shares": {"Si82": 0.17, "H258": 0.12, "Si98": 0.09, "Si90": 0.08}}, {"spin": "down", "filling": 0.0, "largest_shares": {"Si82": 0.17, "H258": 0.12, "Si98": 0.11, "Si90": 0.07}}]}}, "ends_in_HSE06": {"start": [{"atom": "S256", "bonds_angstrom": {"H258": 1.346, "H257": 1.362, "Si103": 2.285}, "bond_angles_degrees": [83.3, 93.2, 106.4]}, {"atom": "H257", "bonds_angstrom": {"S256": 1.362}}, {"atom": "H258", "bonds_angstrom": {"S256": 1.346}}, {"atom": "Si103", "bonds_angstrom": {"O106": 1.639, "S256": 2.285, "Si93": 2.302, "Si92": 2.328}, "bond_angles_degrees": [88.5, 97.8, 113.2, 113.8, 116.7, 121.5]}], "end": [{"atom": "S256", "bonds_angstrom": {"H257": 1.35, "Si103": 2.151}, "bond_angles_degrees": [87.7]}, {"atom": "H257", "bonds_angstrom": {"S256": 1.35}}, {"atom": "H258", "bonds_angstrom": {"Si90": 1.568}}, {"atom": "Si103", "bonds_angstrom": {"O106": 1.656, "S256": 2.151, "Si93": 2.319, "Si92": 2.32}, "bond_angles_degrees": [92.1, 107.8, 108.5, 115.0, 115.4, 117.3]}]}, "near_atoms_in_HSE06_angstrom": {"start": {"H258": [0.2, 0.47, 0.81], "S256": [-0.36, 1.65, 0.47], "H257": [-0.72, 1.21, -0.76], "Si90": [-0.55, -1.64, -1.46], "Si98": [-2.54, -0.85, -0.5], "Si101": [0.96, -2.67, 0.06], "O109": [-2.53, -0.72, 1.18], "O107": [2.33, -1.72, 0.49], "Si93": [2.34, 1.01, -1.59], "Si85": [0.82, -0.27, -2.88], "Si103": [2.81, -0.69], "O112": [0.55, -2.71, 1.71], "O233": [0.57, 1.71, 2.77], "Si102": [3.37, -0.43, 0.01], "Si89": [-3.24, 1.06, -1.7], "O183": [1.93, -0.77, 3.25], "O238": [-2.29, 1.52, 2.75], "Al219": [-0.84, 1.35, 3.66], "Si84": [-1.83, 2.39, -3.05], "O106": [2.18, 3.75, 0.26], "Si92": [-0.49, 3.88, -1.83], "O110": [-4.19, 1.96, 1.16], "Si99": [-4.11, 2.7, -0.31], "O105": [-3.05, 3.9, 0.09], "Si88": [3.7, 2.46, -2.87], "Si100": [-1.95, 5.01, -0.43], "Si104": [3.32, 4.97, -0.02]}, "top, those over 0.1 Å from the start": {"H258": [0.0, 0.0, 0.0], "S256": [-0.37, 1.53, 0.44], "H257": [-0.99, 1.54, -0.77], "Si90": [-0.51, -1.5, -1.35], "Si103": [1.15, 2.76], "O233": [0.65, 1.65, 2.81]}, "end, those over 0.1 Å from the start": {"H258": [-0.26, -0.31], "S256": [-0.49, 1.97, 0.67], "H257": [-1.32, 2.12, -0.38], "Si90": [-0.47, -1.44, -1.32], "Si93": [2.24, 1.07, -1.54], "Si103": [1.06, 2.81, -0.56], "O233": [0.76, 1.57, 2.9], "O238": [-2.27, 1.46, 2.84], "Al219": [-0.75, 1.28, 3.65], "O105": [-3.1, 3.97, 0.02]}}, "other_routes_in_r²SCAN": ["It came to the given one's energies again."], "run_times": ["r²SCAN relaxation in our DFT code (255 atoms): 63 s on 16 vCPUs (AMD EPYC).", "r²SCAN single point with a search for lower states in our DFT code, 2 runs (254 to 255 atoms): 123 to 215 s each on 16 vCPUs (AMD EPYC, Intel Xeon).", "sketches of the reaction's routes from a model of springs: 5 s on 2 vCPUs (AMD EPYC).", "searches for saddles and their ends with a learned potential, and not DFT (257 atoms): 114 s on one shared H100.", "r²SCAN single point in our DFT code, 4 runs (257 atoms): 97 to 200 s each on 16 vCPUs (AMD EPYC, AMD EPYC 9755, Intel Xeon 6975P-C).", "r²SCAN relaxation of a reaction's end in our DFT code, 10 runs (254 to 257 atoms): 119 to 883 s each on 16 vCPUs (AMD EPYC, Intel Xeon, Intel Xeon 6975P-C).", "r²SCAN elastic band in our DFT code, 3 runs (257 atoms): 71 to 102 s each on one H100.", "r²SCAN relaxation of a reaction's end in our DFT code, 4 runs (257 atoms): 12 to 15 s each on one H100.", "r²SCAN single point with a search for lower states in our DFT code, 3 runs (257 atoms): 13 s each on one H100.", "HSE06 relaxation in our DFT code (255 atoms): 289 s on 16 vCPUs (AMD EPYC).", "HSE06 single point with a search for lower states in our DFT code (255 atoms): 433 s on 32 vCPUs (AMD EPYC).", "HSE06 relaxation of a reaction's end in our DFT code, 2 runs (257 atoms): 23 to 28 s each on one H100.", "HSE06 elastic band in our DFT code (257 atoms): 233 s on one H100.", "HSE06 single point with a search for lower states in our DFT code, 3 runs (257 atoms): 36 to 39 s each on one H100.", "HSE06 relaxation of a reaction's end in our DFT code (254 atoms): 19 s on one H200.", "HSE06 single point with a search for lower states in our DFT code (254 atoms): 30 s on one H200.", "HISS single point with a search for lower states in our DFT code, 3 runs (257 atoms): 47 to 51 s each on one H100.", "HISS single point with a search for lower states in our DFT code (255 atoms): 512 s on 32 vCPUs (AMD EPYC).", "HISS single point with a search for lower states in our DFT code (254 atoms): 47 s on one H200.", "RPBE single point with a search for lower states in our DFT code, 3 runs (257 atoms): 12 to 13 s each on one H100.", "RPBE single point with a search for lower states in our DFT code, 2 runs (254 to 255 atoms): 220 to 305 s each on 16 vCPUs (Intel Xeon).", "r²SCAN+rVV10 single point with a search for lower states in our DFT code, 3 runs (257 atoms): 13 to 14 s each on one H100.", "r²SCAN+rVV10 single point with a search for lower states in our DFT code, 2 runs (254 to 255 atoms): 162 to 202 s each on 16 vCPUs (AMD EPYC, Intel Xeon).", "LC-ωPBE single point with a search for lower states in our DFT code, 3 runs (257 atoms): 79 to 92 s each on one H100.", "LC-ωPBE single point with a search for lower states in our DFT code, 2 runs (254 to 255 atoms): 66 to 71 s each on one H200.", "r²SCAN displacements of hydrogen in our DFT code, 3 runs (257 atoms): 468 to 502 s each on 16 vCPUs (AMD EPYC 9755, Intel Xeon 6975P-C)."]}